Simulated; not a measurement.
{"material": "Fm-3m TaN(100) on Fm-3m Rh₂P(100)", "family": "joints between two conductors", "design": {"substrate": "Rh2P", "film": "TaN Fm-3m", "fit": 1}, "method": "One abrupt interface between two stoichiometric slabs in vacuum, at 0 K, with the film strained to the substrate. Indices are on the axes of each space group's standard setting. Each crystal was relaxed beforehand in r²SCAN+rVV10 in VASP. The learned potential PET-MAD ranked its faces and endings, and with D3 chose the arrangement, and but for magnetic metals and some other magnets set the film's thinning and inner displacements and each slab's far face, which DFT holds as they are. r²SCAN+rVV10 in our DFT code (PAW, 480 eV, dipole correction) relaxed up to 6 Å on each side of the interface, and the same atoms of each slab alone, for up to three pairs of endings. The values are those of the pair with the highest work of separation less the cost of its two cuts, which is the potential's less what the bare slabs gain in DFT.", "check_against_measurements": {"summary": "The works were compared with published values for 30 pairs. The 6 pairs of solid elements, whose values rest on estimated surface energies, were 0.27 J/m² off (root mean square), but the 24 of a metal on a carbide, nitride or boride, mostly measured as liquid drops and then raised by 28% (the median by which the solid metals' calculated surface energies exceed their liquids' measured surface tensions), were 1.3 J/m² too high on average, and their differences hardly beat predicting none (1.15 against 1.26 J/m²). The work functions of 41 faces, nearly all of elements, were 0.31 eV off, and 0.11 eV too low on average. Works between other compounds, and the distance, are unchecked. About a fifth of the library was added after this comparison: most of its magnets, ordered alloys and semimetals, every crystal of over 24 atoms, and those with Pr, Nd or a noble gas.", "properties": {"work of separation": {"bar": "missed, with an error in a change of 1.18 J/m², against a bar of 0.45 and 1.44 for predicting no change", "least_change_taken_as_resolved": "1.45 J/m²"}, "contact potential": {"bar": "missed, with an error in a change of 0.41 eV, against a bar of 0.30 and 0.82 for predicting no change", "least_change_taken_as_resolved": "0.45 eV"}}}, "warnings": ["Nothing tests how far the two crystals would react in time, or whether this interface could be grown. Other faces, endings or oxygen contents can give very different values."], "substrate": {"formula": "Rh2P", "space_group": "Fm-3m", "lattice_lengths_A": [5.498, 5.498, 5.498], "face": "(100)", "cells_in_the_ending": 1, "outer_planes_before_relaxing": "Rh₂, P at 1.4 Å, Rh₂ at 2.7 Å", "on_the_relaxed_bare_face": "each element's outermost atom lies at a depth of 0.0 Å for Rh and 1.3 Å for P", "bare_work_function_eV": 4.63}, "film": {"formula": "TaN", "space_group": "Fm-3m", "lattice_lengths_A": [4.389, 4.389, 4.389], "face": "(100)", "cells_in_the_ending": 1, "outer_planes_before_relaxing": "TaN, TaN at 2.2 Å", "on_the_relaxed_bare_face": "each element's outermost atom lies at a depth of 0.0 Å for N and 0.4 Å for Ta", "note": "The lattice lengths are the unstrained crystal's, and the bare levels the strained film's.", "bare_work_function_eV": 3.1}, "fit": "8 cells of TaN(100) on 5 of Rh₂P(100), with [010] along [01-3], in 75.6 Å² and 171 atoms; the film is strained by −1.0% and −1.0% in the plane and +0.8% along its normal", "values": {"work_of_separation_J_per_m2": 3.74, "shortest_distance_across_A": 2.31, "contact_potential_eV": -1.53}, "standard_errors": {}, "definitions": {"work_of_separation_J_per_m2": "The energy to part the interface into two relaxed slabs, with the film still strained.", "shortest_distance_across_A": "The shortest distance between an atom of the substrate and one of the film.", "contact_potential_eV": "The film's work function less the substrate's, on the bare faces that join."}, "search": ["the learned potential PET-MAD, with D3's dispersion, relaxed 32 placings of 2 pairs of endings, and has a work of separation of 3.61 J/m² for this one", "Rh₂P ends, before relaxing and in one cell of its face, in Rh₂, P at 1.4 Å, Rh₂ at 2.7 Å", "TaN ends, before relaxing and in one cell of its face, in TaN, TaN at 2.2 Å"], "other_endings": [], "bonding": "shortest distance across 2.31 Å (N–Rh, the film's atom first); contacts within 1.17 times their covalent radii and 0.7 Å of both atoms' shortest: N–Rh 1.3 per nm² at 2.31 Å, Ta–Rh 22.5 per nm² at 2.35–2.97 Å", "structure": {"cell_A": [[3.888, 7.775, 0.0], [-7.775, 3.888, 0.0], [0.0, 0.0, 40.32]], "symbols": "P Rh Rh P Rh Rh P Rh Rh P Rh Rh P Rh Rh P Rh Rh P Rh Rh P Rh Rh P Rh Rh P Rh Rh P Rh Rh P Rh Rh P Rh Rh P Rh Rh P Rh Rh P Rh Rh P Rh Rh P Rh Rh P Rh Rh P Rh Rh P Rh Rh P Rh Rh P Rh Rh P Rh Rh P Rh Rh Ta N Ta N Ta N Ta N Ta N Ta N Ta N Ta N Ta N Ta N Ta N Ta N Ta N Ta N Ta N Ta N Ta N Ta N Ta N Ta N Ta N Ta N Ta N Ta N Ta N Ta N Ta N Ta N Ta N Ta N Ta N Ta N Ta N Ta N Ta N Ta N Ta N Ta N Ta N Ta N Ta N Ta N Ta N Ta N Ta N Ta N Ta N Ta N", "substrate_atoms": 75, "positions_from_the_learned_potential_A": [[-1.94, 5.83, 7.11], [-3.89, 5.83, 8.32], [-1.94, 7.78, 8.32], [-3.89, 3.89, 9.7], [-1.94, 3.89, 11.06], [-3.89, 5.83, 11.06], [-1.94, 5.83, 12.43], [-3.89, 5.83, 13.8], [-1.94, 3.89, 13.8], [-3.89, 3.88, 15.18], [-1.95, 3.89, 16.56], [0.01, 5.82, 16.51], [-1.92, 5.85, 17.9], [-3.8, 5.78, 19.27], [-1.78, 3.95, 19.35], [-1.94, 9.72, 7.11], [-3.89, 9.72, 8.32], [-5.83, 3.89, 8.32], [-3.89, 7.78, 9.7], [-1.94, 7.77, 11.06], [-3.89, 9.72, 11.06], [-1.94, 9.72, 12.43], [-3.89, 9.72, 13.8], [-1.94, 7.78, 13.8], [-3.88, 7.78, 15.16], [-1.93, 7.77, 16.52], [-3.89, 1.95, 16.61], [-1.97, 9.73, 17.9], [-4.0, 9.65, 19.33], [-2.01, 7.85, 19.25], [-5.83, 5.83, 7.11], [0.0, 1.94, 8.32], [-5.83, 7.78, 8.32], [-7.77, 3.89, 9.7], [-5.83, 3.89, 11.06], [-0.0, 1.94, 11.06], [-5.83, 5.83, 12.43], [0.0, 1.94, 13.8], [-5.83, 3.89, 13.8], [-0.01, 0.01, 15.18], [-5.83, 3.9, 16.51], [-3.88, 5.84, 16.52], [-5.81, 5.85, 17.91], [0.02, 1.88, 19.29], [-5.83, 3.85, 19.25], [1.94, 5.83, 7.11], [0.0, 5.83, 8.32], [1.95, 7.78, 8.32], [0.0, 3.89, 9.7], [-5.83, 7.77, 11.06], [-0.0, 5.83, 11.06], [1.94, 5.83, 12.43], [-0.0, 5.83, 13.8], [1.94, 3.89, 13.8], [-0.01, 3.88, 15.17], [-5.82, 7.78, 16.55], [-3.88, 9.72, 16.53], [1.97, 5.8, 17.9], [0.04, 6.03, 19.25], [-5.85, 7.65, 19.38], [-1.94, 1.94, 7.11], [-3.89, 1.94, 8.32], [-1.94, 3.89, 8.32], [0.0, 7.78, 9.7], [1.94, 7.77, 11.06], [-0.0, 9.72, 11.06], [-1.94, 1.94, 12.43], [-3.89, 1.94, 13.8], [1.94, 7.78, 13.8], [0.01, 7.78, 15.18], [1.94, 7.78, 16.56], [-0.01, 1.95, 16.54], [-1.96, 1.97, 17.98], [-3.85, 1.99, 19.49], [2.01, 7.79, 19.32], [-4.9, 5.44, 32.84], [0.93, 2.53, 33.21], [0.95, 2.54, 30.91], [-4.88, 5.46, 30.65], [-4.93, 5.45, 28.42], [0.9, 2.53, 28.65], [1.08, 2.54, 26.36], [-4.75, 5.41, 26.3], [-5.0, 5.5, 24.15], [0.84, 2.56, 24.08], [0.9, 2.54, 21.53], [-4.98, 5.48, 22.05], [-2.96, 9.33, 32.84], [2.87, 6.41, 33.21], [2.89, 6.43, 30.91], [-2.94, 9.35, 30.65], [-2.98, 9.33, 28.42], [2.84, 6.42, 28.65], [3.02, 6.42, 26.36], [-2.8, 9.29, 26.3], [-3.05, 9.36, 24.15], [2.79, 6.45, 24.08], [2.82, 6.49, 21.54], [-2.94, 9.33, 22.05], [-3.93, 2.52, 32.84], [-5.88, 3.5, 33.21], [-5.86, 3.52, 30.91], [-3.91, 2.55, 30.65], [-3.95, 2.53, 28.42], [-5.9, 3.5, 28.65], [-6.01, 3.6, 26.37], [-4.09, 2.68, 26.29], [-3.87, 2.48, 24.15], [-5.82, 3.47, 24.1], [-5.9, 3.49, 21.57], [-3.93, 2.54, 21.99], [-1.02, 3.5, 32.84], [-2.96, 4.47, 33.21], [-2.94, 4.49, 30.91], [-1.0, 3.52, 30.65], [-1.04, 3.5, 28.42], [-2.99, 4.47, 28.65], [-2.82, 4.47, 26.36], [-0.85, 3.47, 26.31], [-1.12, 3.53, 24.17], [-3.05, 4.5, 24.06], [-3.04, 4.5, 21.46], [-1.03, 3.5, 22.07], [-1.99, 6.41, 32.84], [-3.93, 7.38, 33.21], [-3.91, 7.4, 30.91], [-1.97, 6.43, 30.65], [-2.01, 6.42, 28.42], [-3.96, 7.39, 28.65], [-4.06, 7.49, 26.37], [-2.13, 6.56, 26.31], [-1.95, 6.37, 24.15], [-3.89, 7.36, 24.1], [-3.92, 7.47, 21.28], [-2.01, 6.37, 22.05], [0.93, 7.38, 32.84], [-1.02, 8.36, 33.21], [-1.0, 8.37, 30.91], [0.95, 7.41, 30.65], [0.91, 7.39, 28.42], [-1.04, 8.36, 28.65], [-0.87, 8.36, 26.35], [1.09, 7.36, 26.32], [0.83, 7.43, 24.18], [-1.1, 8.39, 24.06], [-0.99, 8.3, 21.5], [0.87, 7.39, 22.1], [-0.04, 0.58, 32.84], [-1.99, 1.55, 33.21], [-1.97, 1.57, 30.91], [-0.02, 0.6, 30.65], [-0.07, 0.59, 28.42], [-2.02, 1.56, 28.65], [-2.12, 1.67, 26.35], [-0.19, 0.75, 26.32], [0.02, 0.54, 24.19], [-1.94, 1.52, 24.05], [-1.95, 1.56, 21.47], [-0.02, 0.55, 22.09], [1.9, 4.47, 32.84], [-0.04, 5.44, 33.21], [-0.02, 5.46, 30.91], [1.92, 4.49, 30.65], [1.88, 4.48, 28.42], [-0.07, 5.45, 28.65], [-0.17, 5.55, 26.37], [1.76, 4.63, 26.29], [1.96, 4.43, 24.15], [-0.0, 5.41, 24.09], [-0.08, 5.4, 21.55], [1.91, 4.52, 22.02]], "relaxed_positions_A": [[-1.94, 5.83, 7.11], [-3.89, 5.83, 8.32], [-1.94, 7.78, 8.32], [-3.89, 3.89, 9.7], [-1.94, 3.89, 11.06], [-3.89, 5.83, 11.06], [-1.94, 5.83, 12.43], [-3.89, 5.83, 13.8], [-1.94, 3.89, 13.8], [-3.89, 3.88, 15.17], [-1.98, 3.87, 16.55], [-0.02, 5.8, 16.51], [-1.98, 5.82, 17.89], [-3.89, 5.74, 19.29], [-1.85, 3.92, 19.32], [-1.94, 9.72, 7.11], [-3.89, 9.72, 8.32], [-5.83, 3.89, 8.32], [-3.89, 7.78, 9.7], [-1.94, 7.77, 11.06], [-3.89, 9.72, 11.06], [-1.94, 9.72, 12.43], [-3.89, 9.72, 13.8], [-1.94, 7.78, 13.8], [-3.89, 7.78, 15.17], [-1.93, 7.76, 16.52], [-3.92, 1.95, 16.65], [-1.98, 9.7, 17.9], [-4.05, 9.58, 19.31], [-2.09, 7.8, 19.25], [-5.83, 5.83, 7.11], [0.0, 1.94, 8.32], [-5.83, 7.78, 8.32], [-7.77, 3.89, 9.7], [-5.83, 3.89, 11.06], [-0.0, 1.94, 11.06], [-5.83, 5.83, 12.43], [0.0, 1.94, 13.8], [-5.83, 3.89, 13.8], [-0.01, 0.01, 15.17], [-5.83, 3.91, 16.51], [-3.91, 5.84, 16.53], [-5.85, 5.85, 17.92], [-0.06, 1.89, 19.25], [-6.01, 3.83, 19.23], [1.94, 5.83, 7.11], [0.0, 5.83, 8.32], [1.95, 7.78, 8.32], [0.0, 3.89, 9.7], [-5.83, 7.77, 11.06], [-0.0, 5.83, 11.06], [1.94, 5.83, 12.43], [0.0, 5.83, 13.8], [1.94, 3.89, 13.8], [-0.01, 3.87, 15.17], [-5.83, 7.79, 16.59], [-3.88, 9.73, 16.54], [1.94, 5.84, 17.87], [-0.01, 6.0, 19.22], [-5.91, 7.65, 19.46], [-1.94, 1.94, 7.11], [-3.89, 1.94, 8.32], [-1.94, 3.89, 8.32], [0.0, 7.78, 9.7], [1.94, 7.77, 11.06], [-0.0, 9.72, 11.06], [-1.94, 1.94, 12.43], [-3.89, 1.94, 13.8], [1.94, 7.78, 13.8], [0.0, 7.77, 15.17], [1.91, 7.78, 16.55], [-0.01, 1.96, 16.54], [-2.02, 1.95, 17.96], [-3.97, 2.01, 19.57], [1.92, 7.78, 19.32], [-4.98, 5.33, 32.76], [0.85, 2.42, 33.13], [0.87, 2.44, 30.83], [-4.96, 5.36, 30.57], [-5.0, 5.34, 28.34], [0.82, 2.42, 28.57], [1.04, 2.53, 26.39], [-4.94, 5.15, 26.23], [-4.97, 5.46, 24.1], [0.82, 2.43, 24.05], [0.85, 2.39, 21.5], [-5.04, 5.35, 22.0], [-3.04, 9.22, 32.76], [2.79, 6.31, 33.13], [2.81, 6.32, 30.83], [-3.02, 9.24, 30.57], [-3.06, 9.23, 28.34], [2.76, 6.31, 28.57], [2.96, 6.38, 26.24], [-2.97, 9.01, 26.25], [-3.11, 9.22, 24.12], [2.74, 6.3, 23.92], [2.74, 6.39, 21.49], [-2.95, 9.25, 22.01], [-4.01, 2.42, 32.76], [-5.95, 3.39, 33.13], [-5.93, 3.41, 30.83], [-3.99, 2.44, 30.57], [-4.03, 2.42, 28.34], [-5.98, 3.4, 28.57], [-6.15, 3.34, 26.3], [-4.24, 2.36, 26.22], [-3.91, 2.39, 24.12], [-5.95, 3.39, 24.08], [-5.98, 3.4, 21.54], [-4.0, 2.44, 21.84], [-1.1, 3.39, 32.76], [-3.04, 4.36, 33.13], [-3.02, 4.38, 30.83], [-1.08, 3.41, 30.57], [-1.12, 3.4, 28.34], [-3.07, 4.37, 28.57], [-3.0, 4.2, 26.32], [-0.9, 3.45, 26.24], [-1.19, 3.36, 24.13], [-3.09, 4.37, 23.96], [-3.08, 4.42, 21.44], [-1.03, 3.4, 22.02], [-2.07, 6.31, 32.76], [-4.01, 7.28, 33.13], [-3.99, 7.3, 30.83], [-2.05, 6.33, 30.57], [-2.09, 6.31, 28.34], [-4.04, 7.28, 28.57], [-4.17, 7.24, 26.02], [-2.3, 6.26, 26.29], [-2.1, 6.31, 24.13], [-3.96, 7.29, 23.73], [-3.96, 7.39, 21.31], [-2.05, 6.27, 22.0], [0.85, 7.28, 32.76], [-1.09, 8.25, 33.13], [-1.07, 8.27, 30.83], [0.87, 7.3, 30.57], [0.83, 7.28, 28.34], [-1.12, 8.26, 28.57], [-1.03, 8.08, 26.33], [1.05, 7.34, 26.29], [0.84, 7.33, 24.15], [-1.12, 8.25, 24.01], [-1.04, 8.18, 21.45], [0.79, 7.27, 22.06], [-0.12, 0.47, 32.76], [-2.07, 1.45, 33.13], [-2.05, 1.47, 30.83], [-0.1, 0.5, 30.57], [-0.14, 0.48, 28.34], [-2.1, 1.45, 28.57], [-2.13, 1.6, 26.09], [-0.19, 0.73, 26.29], [-0.16, 0.42, 24.17], [-2.03, 1.43, 23.81], [-1.99, 1.49, 21.46], [-0.09, 0.44, 22.04], [1.82, 4.36, 32.76], [-0.12, 5.33, 33.13], [-0.1, 5.35, 30.83], [1.84, 4.38, 30.57], [1.8, 4.37, 28.34], [-0.15, 5.34, 28.57], [-0.2, 5.51, 26.25], [1.76, 4.59, 26.22], [1.9, 4.3, 24.08], [-0.12, 5.33, 24.05], [-0.16, 5.32, 21.5], [1.81, 4.41, 21.9]], "largest_force_eV_per_A": 0.061}, "run_times": ["structure search with the learned potential PET-MAD and D3 (171 atoms): 299 s on 16 vCPUs (Intel Xeon).", "r²SCAN+rVV10 relaxation of a slab in our DFT code, 4 runs (75 to 171 atoms): 88 to 2,150 s each on 16 vCPUs (Intel Xeon).", "r²SCAN+rVV10 single point of a slab in our DFT code, 3 runs (75 to 171 atoms): 94 to 684 s each on 16 vCPUs (Intel Xeon)."]}